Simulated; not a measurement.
{"formula": "FeAl6", "space_group": "Cmcm", "property": "electric field gradients and quadrupole couplings", "method": {"name": "r²SCAN", "program": "dft", "known_error": "In our tests on 74 crystals, 83 quadrupole couplings of various elements lay typically 10% from the measured ones, and within 25% four times in five, though small ones can be far off."}, "notes": ["The gradients are for atoms at rest. Vzz is the tensor's principal value of largest size. A coupling is the size of eQVzz/h, for the isotope's tabulated quadrupole moment Q (Stone, IAEA, INDC(NDS)-0833, 2021). A site's number counts its element's sites in the structure's order.", "The remaining notes are on the crystal's structure and ground state.", "r²SCAN puts the magnetic metals Cr, Fe and Co too low in energy beside many of their compounds, so one that has been made can seem unstable, most of all where that element is among its competing phases."], "caution": "Some of these results are doubtful; see the notes after them.", "values": {"sites": {"Fe": {"Vzz_1e21_V_per_m2": 2.12, "asymmetry": 0.1}, "Al1": {"Vzz_1e21_V_per_m2": 2.2, "asymmetry": 0.54, "Vzz_axis": "along b", "isotope": "27Al", "quadrupole_coupling_size_MHz": 7.79, "highest_NQR_line_MHz": 2.22}, "Al2": {"Vzz_1e21_V_per_m2": -2.7, "asymmetry": 0.38, "Vzz_axis": "along its bonds to Al and Fe", "isotope": "27Al", "quadrupole_coupling_size_MHz": 9.59, "highest_NQR_line_MHz": 2.8}, "Al3": {"Vzz_1e21_V_per_m2": -3.32, "asymmetry": 0.29, "Vzz_axis": "at 16° to its shortest bond (to Fe)", "isotope": "27Al", "quadrupole_coupling_size_MHz": 11.8, "highest_NQR_line_MHz": 3.47}}}, "structure": {"cell": {"a": 7.378, "b": 6.392, "c": 8.706}, "sites": [["Fe", "4c", 0, 0.0388, 0.25], ["Al", "8e", 0.1767, 0, 0], ["Al", "8f", 0, 0.353, 0.0988], ["Al", "8g", 0.1819, 0.7088, 0.25]], "relaxed_in": "r²SCAN", "starting_structure": "a calculated one from the Materials Project"}, "ground_state": {"method": "r²SCAN", "program": "dft", "energy_above_hull_meV_per_atom": 6, "magnetic_order": "none"}, "notes_on_the_results": {"notes": ["By Löwdin's projections, Al1's p orbital along the axis of Vzz holds 0.69 electrons, and the two across it 0.78 each on average; Al2's p orbital along the axis of Vzz holds 0.79 electrons, and the two across it 0.68 each on average; Al3's p orbital along the axis of Vzz holds 0.81 electrons, and the two across it 0.62 each on average. These counts move charge from anions to cations, so they compare only between sites with like neighbours, and to about 0.03 electron. So small an imbalance says little about the gradient.", "At Fe, a coarser mesh of k-points may change the gradient by up to a quarter, or by 0.04 × 10²¹ V/m² where it is small."]}, "run_times": {"this_property": ["r²SCAN single point with electric field gradients, 2 runs (14 atoms): 4 s (500 k-points) and 13 s (980 k-points) on 16 vCPUs.", "r²SCAN single point (14 atoms, 500 k-points): 4 s on 16 vCPUs (AMD EPYC).", "Together these used 5.6 vCPU-minutes."]}}